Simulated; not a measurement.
{"formula": "La5AgTe8", "space_group": "I-4", "property": "large polarons", "method": {"name": "r²SCAN+rVV10, by Fröhlich's model and Feynman's solution of it, from the band masses, the Born charges and the vibrations at Γ, with the response to a field in r²SCAN", "program": "dft", "known_error": "In our tests on six simple semiconductors and halides, the electrons' coupling lay within 20% of the value that follows from measurements in five (listed by Devreese, arXiv:cond-mat/0004497) and was half of it in CuCl (whose measured phonon we took from memory), and holes, edges of d or f bands and compounds of Pb, Bi or Po weren't tested."}, "notes": ["Spin–orbit coupling is left out. Where an edge is made of the levels of Te, other than s levels, it can change that carrier's mass severalfold, and the other values change with the mass.", "Masses are in electron masses, at the polar phonons' energy from each band edge, and α is the Fröhlich coupling. The model leaves out short-range forces, which can trap a carrier whatever its α.", "Here k is in the reciprocal vectors of the cell that is given.", "The remaining notes are on the crystal's structure and ground state.", "r²SCAN+rVV10 puts Cu's and Ag's filled d levels too high, so such a compound's gap is typically 0.6 to 1.1 eV too narrow, and can close.", "With spin–orbit coupling a gap in r²SCAN+rVV10 is usually too narrow, so it needn't be nearer the real one than the gap without."], "caution": "Some of these results are doubtful; see the notes after them.", "values": {"electron_frohlich_coupling": null, "electron_polaron_binding_meV": null, "electron_polaron_mass_m_e": null, "hole_frohlich_coupling": null, "hole_polaron_binding_meV": null, "hole_polaron_mass_m_e": null, "mean_longitudinal_polar_phonon_meV": null}, "structure": {"cell": {"a": 9.544, "c": 9.797}, "sites": [["Ag", "2a", 0, 0, 0], ["La", "2c", 0, 0.5, 0.25], ["La", "8g", 0.1267, 0.2518, 0.6318], ["Te", "8g", 0.0682, 0.313, 0.9571], ["Te", "8g", 0.0784, 0.1796, 0.3136]], "relaxed_in": "r²SCAN+rVV10", "starting_structure": "a calculated one from the Alexandria database"}, "ground_state": {"method": "r²SCAN+rVV10", "program": "dft", "energy_above_hull_meV_per_atom": 35, "magnetic_order": "none"}, "notes_on_the_results": {"notes": ["A vibration at Γ is too near zero to tell whether the crystal would distort. It lies at 17i cm⁻¹, and its kinetic energy is 93% Ag.", "ε∞ is 10.96. What follows is for the undistorted crystal, and leaves out any vibration that stays imaginary with the long wave's own field. By the others, 1/ε∞ − 1/ε₀, as a mean over directions, is 0.0488. The longitudinal polar modes that screen most lie between 9 and 21 meV. Of all this, only ε∞ counts as a value.", "Electrons, at Γ: the conductivity mass is 0.57, and α uses ⟨√m⟩² = 0.59. Summed over the polar modes, α is 1.08, and with a mean phonon of 17 meV the length √(ħ/2mω) is 19.7 Å. The polaron is bound by 18.4 meV, and its mass is 0.70. None of these numbers for the electrons counts as a value, since the crystal may distort.", "Holes, at the zone-boundary point k = (0, 0, 1): the conductivity mass is 0.77, and α uses ⟨√m⟩² = 0.81, over 2 bands. Summed over the polar modes, α is 1.28, and with a mean phonon of 17 meV the length √(ħ/2mω) is 16.8 Å. The polaron is bound by 21.7 meV, and its mass is 0.99. By direction and band, the masses run from about 0.38 to 1.9 or more, so one mass stands for them only roughly. None of these numbers for the holes counts as a value, since the crystal may distort, and since in r²SCAN+rVV10 another valley at Γ, or a flat stretch of the band, lies within 0.05 eV of their edge, and the model leaves that out.", "With so narrow a calculated gap, ε∞ and a light band's mass can be far off, and the polarons' values with them."]}, "run_times": {"this_property": ["r²SCAN+rVV10 finite-difference Γ-point phonons with their ground state, 2 runs (14 atoms): 6.1 min (4×4×4 k-mesh) and 13 min (192 k-points) on 16 vCPUs (Intel Xeon).", "r²SCAN DFPT permittivity and Born charges with their ground state (14 atoms, 4×4×4 k-mesh, further k-points of its own for the field's response): 50 s on 16 vCPUs (Intel Xeon).", "r²SCAN+rVV10 single point with band energies, 2 runs (14 atoms, 3×3×3 k-mesh, bands at 49 k-points): 28 to 35 s each on 16 vCPUs (Intel Xeon).", "r²SCAN+rVV10 single point with band energies, 2 runs (14 atoms, 3×3×3 k-mesh, bands at 17 k-points): 46 to 48 s each on 4 vCPUs (Intel Xeon).", "Together these used 5.6 vCPU-hours."]}}